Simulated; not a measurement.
{"formula": "Ti4PdN2", "space_group": "Cmcm", "property": "relaxed structure and formation energy", "method": {"name": "r²SCAN", "program": "dft", "known_error": "On compounds other than oxides and halides in our tests, it missed measured formation enthalpies by 0.06 eV per atom and volumes by 1.6% on average. Its competing phases and elements may have used any of our builds. Put on one zero, their energies agreed within 0.13 meV per atom in nine of ten, but about one magnetic run in fifty ended in another state."}, "notes": ["A learned potential took the relaxation's first steps, and DFT finished it. No distortion of lower symmetry was looked for, except any that an order of spins or orbitals brings, so the crystal may be unstable against one.", "The hull is built from a list of measured and predicted phases of these elements, in the same method. Most of those were relaxed by a learned potential and then loosely by DFT, which in a few left the potential's cell as it was.", "In our tests the cohesive energies of 22 transition metals missed by 0.4 eV per atom on average, and a compound carries its elements' errors in proportion.", "The states at the Fermi level are averaged over about 0.1 eV.", "A label such as Ti1 counts that element's sites, in the structure's order.", "Our list of phases has no other structure of this formula, so none was compared."], "values": {"formation_energy_eV_per_atom": -1.335, "energy_above_hull_meV_per_atom": 38, "cohesive_energy_eV_per_atom": 5.97, "band_gap_eV": 0.0, "states_at_fermi_level_per_eV_per_atom": 0.58, "unenhanced_sommerfeld_coefficient_mJ_per_K2_per_mol_of_atoms": 1.36, "density_g_per_cm3": 6.21, "volume_Å3_per_atom": 12.45, "magnetic_order": "none", "dimensions_of_bonding": 3, "is_polar": false, "nearest_neighbours_Å": {"Ti–N": 2.07, "Ti–Pd": 2.53}, "neighbours": {"Ti1": "4 N at 2.17 Å, 12 Ti at 2.92 to 3.26 Å and 2 Pd at 2.96 Å", "Ti2": "2 N at 2.15 Å (153° apart), 3 Pd (2 at 2.53 and 1 at 3.18 Å) and 10 Ti (4 at 2.86, 2 at 3.06 and 4 at 3.26 Å)", "Ti3": "3 N (2 at 2.07 and 1 at 2.11 Å), 2 Pd at 2.61 Å and 10 Ti at 2.75 to 3.20 Å", "Pd": "9 Ti (6 at 2.53 to 2.61 and 3 at 2.96 to 3.18 Å) and 2 Pd at 3.06 Å", "N": "6 Ti at 2.07 to 2.17 Å [NTi₆ octahedron, angles 82 to 98°]"}, "lowest_mixture_of_other_formulas": [{"formula": "Ti3PdN", "space_group": "Imma", "share_of_atoms": 0.604, "formation_energy_eV_per_atom": -1.123, "structure_is_from": "Alexandria"}, {"formula": "Ti6N5", "space_group": "C2/m", "share_of_atoms": 0.363, "formation_energy_eV_per_atom": -1.854, "structure_is_from": "Alexandria"}, {"formula": "TiPd2", "space_group": "Immm", "share_of_atoms": 0.033, "formation_energy_eV_per_atom": -0.649, "structure_is_from": "the Materials Project"}], "energy_above_that_mixture_meV_per_atom": 38}, "structure": {"cell": {"a": 3.061, "b": 10.396, "c": 10.955}, "sites": [["Ti", "4a", 0, 0, 0], ["Ti", "4c", 0, 0.4149, 0.25], ["Ti", "8f", 0, 0.2589, 0.604], ["Pd", "4c", 0, 0.1089, 0.25], ["N", "8f", 0, 0.3664, 0.0594]], "relaxed_in": "r²SCAN", "before_relaxation": {"source": "a calculated one from the Alexandria database", "space_group": "Cmcm", "cell": {"a": 3.078, "b": 10.437, "c": 11.029}, "sites": [["Ti", "4a", 0, 0, 0], ["Ti", "4c", 0, 0.4143, 0.25], ["Ti", "8f", 0, 0.2588, 0.6032], ["Pd", "4c", 0, 0.1092, 0.25], ["N", "8f", 0, 0.3667, 0.0597]]}}, "notes_on_the_results": {"notes": ["Through its 4 N, Ti1 shares edges with 4 Ti, and corners with 12 Ti (Ti–N–Ti 95 to 176°). Through its 2 N, Ti2 shares corners with 10 Ti (Ti–N–Ti 85 to 162°). Through its 3 N, Ti3 shares edges with 3 Ti, and corners with 9 Ti (Ti–N–Ti 85 to 176°). That count leaves out Pd.", "The formation energy is relative to ω-Ti (lower in r²SCAN than its usual form), fcc Pd (ferromagnetic in r²SCAN, unlike the real metal; the moments lower that metal by about 10 meV per Pd atom) and N₂ molecules.", "No lower state came from starting with parallel or opposed spins."]}, "run_times": {"relaxation_and_ground_state": ["The learned potential PET-MAD, first guess at the structure, which DFT may not use (14 atoms): 15 s on 4 vCPUs (AMD EPYC).", "r²SCAN single point, 9 runs (14 atoms): from 12 s (192 k-points, light settings) to 40 s (192 k-points, spin-polarised, light settings) on 4 vCPUs (AMD EPYC), summing to 3.8 min.", "r²SCAN single point, 3 runs: from 14 s (14 atoms, 576 k-points) to 22 s (28 atoms, 96 k-points, spin-polarised, light settings) on 16 vCPUs (AMD EPYC), summing to 52 s.", "r²SCAN relaxation (14 atoms, 240 k-points, 6 steps): 14 s on 16 vCPUs (AMD EPYC).", "r²SCAN single point with band energies (14 atoms, 324 k-points, bands at 240 k-points): 23 s on 16 vCPUs (AMD EPYC).", "Together these used 40 vCPU-minutes."]}}